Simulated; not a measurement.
{"material": "amorphous Al₈₃Ti₁₇ oxide", "family": "amorphous high-κ oxides", "design": {"base": "Al", "second": "Ti", "second_percent": 17, "third": null, "third_percent": 0, "fourth": null, "fourth_percent": 0, "nitrogen": 0}, "nominal_atomic_percent": {"Al": 32.11, "O": 61.32, "Ti": 6.58}, "method": "One cell of this glass, which learned potentials quenched from the melt and DFT then relaxed. One cell's values scatter about the glass's. Springs kept the hot anions from pairing. So fast a quench leaves more disorder than a real glass has, and the composition may really crystallise or unmix. VASP then calculated the cells in r²SCAN+rVV10 at one k-point, without spin. A cell counts as relaxed if no force is over 0.15 eV/Å. A learned potential proposes how the ions follow a strain or a field, and directions in which it slides are pinned. That can leave one cell's modulus a fifth too high. The moduli are Voigt's averages, an upper bound. Neighbours are counted within 1.32 times the cation's usual distance to its three nearest anions, and their means are over the cations. The mean bond length averages each kind of bond's median. The formation energy is from the elements' crystals and molecules, whose runs had their own cutoff and k-meshes, with no correction. The electrons' responses are plain r²SCAN's. The spectrum is of independent electrons on a finer mesh, with the empty bands raised by HSE06's shift. Tauc's line is fitted where α is 30,000 to 200,000 per cm, and no gap is given where it ends well below the cells' lowest transitions. The index is at 633 nm, from ε∞ in a finite field, with that spectrum's dispersion.", "check_against_measurements": {"summary": "Against measurements on dense films and bulk glasses of oxides and oxynitrides, this method's mean error, and its root-mean-square error in a change, were: density 1% low and 5% (45 cases); Young's modulus 18% low and 21% (29 cases); index 1% high and 3% (34 cases); dielectric constant κ 3% low and 37% (76 cases); Tauc gap 13% low and 23% (31 cases, and 1 with no value). Over amorphous materials of all sorts, they were 1% high and 2% for 50 bond lengths, and 1% high and 13% for 53 coordination numbers. No formation energy or thermal conductivity was compared.", "properties": {"density": {"bar": "met", "least_change_taken_as_resolved": "12%"}, "Young's modulus": {"bar": "missed, with an error in a change of 21% (23% among films), against a bar of 11% and 64% for predicting no change", "least_change_taken_as_resolved": "26%"}, "refractive index": {"bar": "missed, with an error in a change of 4.1% among films, against a bar of 3.5% and 19% for predicting no change", "least_change_taken_as_resolved": "7%"}, "dielectric constant κ": {"bar": "missed, with an error in a change of 37% (45% among films), against a bar of 15% and 90% for predicting no change", "least_change_taken_as_resolved": "57%"}, "Tauc gap": {"bar": "missed, with an error in a change of 23%, against a bar of 9% and 39% for predicting no change", "least_change_taken_as_resolved": "26%"}, "mean bond length": {"bar": "missed, with an error in a change of 2.7% among films, against a bar of 2% and 22% for predicting no change", "least_change_taken_as_resolved": "4%"}, "mean coordination number": {"bar": "missed, with an error in a change of 13% (15% among films), against a bar of 10% and 69% for predicting no change", "least_change_taken_as_resolved": "17%"}}}, "atoms_in_the_cell": {"Al": 32, "O": 60, "Ti": 6}, "density_g_per_cm3": 3.308, "youngs_modulus_gpa": 149.531, "mean_coordination": 4.842, "mean_bond_length_angstrom": 1.834, "formation_energy_ev_per_atom": -3.232, "bulk_modulus_gpa": 115.854, "shear_modulus_gpa": 58.188, "failures": [], "structure_from_the_learned_potential": {"cubic_cell_side_angstrom": 10.2, "positions_angstrom": {"Al": [[3.775, 0.47, 5.964], [2.548, 7.827, 0.721], [5.39, 3.842, 5.893], [5.891, 8.355, 1.044], [7.311, 0.431, 9.844], [6.823, 4.417, 8.367], [1.828, 1.671, 1.056], [6.498, 1.121, 4.793], [8.314, 3.047, 0.327], [6.405, 6.297, 3.807], [5.263, 8.768, 3.971], [8.276, 8.554, 4.316], [2.951, 4.652, 10.162], [2.791, 4.194, 7.427], [9.929, 2.024, 8.741], [5.166, 6.371, 6.486], [1.426, 2.3, 6.037], [6.781, 1.444, 7.535], [8.087, 3.676, 3.391], [4.153, 2.764, 3.201], [9.523, 0.676, 6.11], [1.554, 0.997, 3.693], [0.128, 8.177, 6.741], [2.356, 8.257, 4.549], [6.209, 8.939, 6.768], [3.011, 8.588, 7.704], [0.137, 9.504, 2.354], [5.248, 6.565, 9.62], [6.459, 1.195, 2.111], [5.819, 4.252, 1.338], [8.124, 5.995, 6.075], [7.921, 8.107, 8.73]], "O": [[0.871, 4.986, 2.959], [5.087, 7.043, 4.792], [4.04, 4.907, 6.375], [5.626, 5.693, 8.18], [9.651, 7.488, 8.379], [3.202, 1.13, 0.088], [7.787, 1.562, 0.987], [1.883, 8.231, 6.366], [7.028, 9.647, 8.183], [9.023, 3.763, 1.856], [7.288, 7.425, 7.051], [4.331, 7.872, 0.216], [5.669, 1.37, 8.988], [3.347, 0.092, 7.643], [6.956, 4.1, 10.121], [0.672, 0.994, 9.8], [9.961, 6.409, 6.176], [4.646, 5.3, 0.553], [0.575, 1.006, 2.139], [5.567, 0.32, 3.403], [7.829, 1.211, 6.072], [5.334, 2.642, 1.847], [6.73, 4.838, 2.793], [0.276, 1.503, 4.827], [8.729, 9.342, 9.902], [1.926, 6.507, 4.504], [5.139, 2.612, 4.713], [4.67, 7.951, 7.297], [7.99, 6.832, 4.43], [9.824, 5.939, 0.176], [1.804, 3.485, 0.745], [6.785, 7.4, 9.982], [2.664, 1.418, 5.069], [6.484, 5.219, 5.609], [0.038, 2.104, 7.098], [3.1, 7.672, 2.592], [9.007, 4.428, 4.711], [3.773, 3.687, 8.967], [9.774, 3.583, 9.612], [6.19, 10.014, 0.907], [0.098, 9.813, 7.637], [8.737, 9.119, 2.783], [8.38, 5.058, 7.742], [1.684, 5.15, 8.522], [1.318, 9.39, 3.718], [2.166, 5.99, 0.924], [3.819, 4.542, 3.13], [2.084, 8.253, 9.15], [0.978, 8.706, 1.022], [2.762, 1.875, 2.649], [3.802, 9.242, 4.886], [8.161, 1.767, 8.792], [5.505, 0.593, 6.341], [9.387, 9.107, 5.547], [6.73, 9.144, 5.029], [6.278, 3.169, 7.247], [6.018, 7.73, 2.66], [7.415, 2.064, 3.532], [2.712, 2.443, 7.298], [1.49, 4.105, 5.889]], "Ti": [[3.869, 1.675, 8.795], [10.025, 5.579, 8.639], [0.36, 4.61, 1.211], [0.488, 5.214, 4.898], [0.339, 9.361, 9.45], [2.661, 5.89, 2.876]]}}, "structure_relaxed_by_dft": {"cubic_cell_side_angstrom": 10.194, "positions_angstrom": {"Al": [[3.775, 0.485, 5.956], [2.544, 7.822, 0.729], [5.383, 3.84, 5.887], [5.891, 8.35, 1.048], [7.299, 0.438, 9.832], [6.818, 4.413, 8.363], [1.821, 1.662, 1.048], [6.5, 1.112, 4.79], [8.318, 3.04, 0.314], [6.4, 6.286, 3.806], [5.253, 8.759, 3.966], [8.263, 8.555, 4.319], [2.955, 4.639, 10.178], [2.795, 4.188, 7.426], [9.928, 2.021, 8.727], [5.161, 6.369, 6.485], [1.431, 2.303, 6.02], [6.778, 1.444, 7.527], [8.089, 3.664, 3.396], [4.15, 2.744, 3.2], [9.522, 0.686, 6.098], [1.552, 1.001, 3.676], [0.127, 8.177, 6.733], [2.36, 8.256, 4.531], [6.203, 8.935, 6.766], [3.006, 8.587, 7.696], [0.12, 9.504, 2.352], [5.252, 6.556, 9.624], [6.46, 1.187, 2.11], [5.824, 4.242, 1.339], [8.118, 5.992, 6.07], [7.92, 8.107, 8.726]], "O": [[0.869, 4.989, 2.968], [5.083, 7.037, 4.791], [4.037, 4.907, 6.375], [5.622, 5.693, 8.178], [9.644, 7.487, 8.372], [3.194, 1.104, 0.082], [7.779, 1.565, 0.985], [1.881, 8.229, 6.358], [7.028, 9.65, 8.175], [9.017, 3.754, 1.856], [7.286, 7.427, 7.047], [4.328, 7.861, 0.225], [5.669, 1.364, 8.989], [3.35, 0.094, 7.632], [6.959, 4.098, 10.114], [0.673, 0.997, 9.791], [9.951, 6.417, 6.165], [4.645, 5.283, 0.552], [0.56, 1.008, 2.13], [5.56, 0.317, 3.399], [7.827, 1.212, 6.07], [5.333, 2.636, 1.847], [6.726, 4.823, 2.798], [0.275, 1.514, 4.81], [8.73, 9.349, 9.892], [1.914, 6.508, 4.509], [5.136, 2.609, 4.71], [4.663, 7.948, 7.295], [7.982, 6.833, 4.426], [9.825, 5.939, 0.178], [1.796, 3.479, 0.755], [6.786, 7.398, 9.977], [2.665, 1.425, 5.047], [6.481, 5.216, 5.609], [0.053, 2.105, 7.089], [3.084, 7.678, 2.609], [8.996, 4.427, 4.719], [3.757, 3.66, 8.979], [9.776, 3.586, 9.596], [6.187, 10.005, 0.903], [0.107, 9.813, 7.633], [8.714, 9.125, 2.785], [8.373, 5.06, 7.736], [1.691, 5.155, 8.517], [1.308, 9.39, 3.712], [2.172, 5.987, 0.931], [3.794, 4.518, 3.124], [2.08, 8.247, 9.145], [0.976, 8.706, 1.026], [2.766, 1.854, 2.628], [3.801, 9.242, 4.888], [8.161, 1.775, 8.785], [5.502, 0.597, 6.34], [9.377, 9.109, 5.544], [6.719, 9.142, 5.028], [6.264, 3.167, 7.248], [6.012, 7.716, 2.658], [7.42, 2.049, 3.531], [2.734, 2.434, 7.273], [1.495, 4.108, 5.886]], "Ti": [[3.871, 1.666, 8.79], [10.019, 5.57, 8.638], [0.356, 4.605, 1.219], [0.483, 5.214, 4.898], [0.349, 9.356, 9.448], [2.654, 5.886, 2.89]]}}, "run_times": ["melt and quench on the learned potential PET-MAD-S 1.6 (with VASP's single points, to correct its pressure), 6 runs (98 to 101 atoms): 3,497 to 9,302 s each on 4 vCPUs (AMD EPYC, Intel Xeon).", "r²SCAN+rVV10 relaxation in VASP, 6 runs (98 to 101 atoms): 217 to 903 s each on 16 vCPUs (AMD EPYC, Intel Xeon).", "r²SCAN response to a field in VASP, 4 runs (98 to 101 atoms): 558 to 979 s each on 16 vCPUs (AMD EPYC, Intel Xeon).", "r²SCAN+rVV10 force constants in VASP, 4 runs (98 to 101 atoms): 484 to 845 s each on 16 vCPUs (AMD EPYC, Intel Xeon).", "r²SCAN+rVV10 elastic constants in VASP, 6 runs (98 to 101 atoms): 668 to 1,339 s each on 16 vCPUs (AMD EPYC, Intel Xeon).", "HSE06 levels in VASP, 4 runs (98 to 101 atoms): 81 to 223 s each on 16 vCPUs (AMD EPYC, Intel Xeon).", "r²SCAN optical spectrum in VASP, 4 runs (98 to 101 atoms): 285 to 1,326 s each on 16 vCPUs (AMD EPYC, Intel Xeon)."]}